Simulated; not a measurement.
{"formula": "Pd5Ag4", "space_group": "I4/mmm", "property": "relaxed structure and formation energy", "method": {"name": "r²SCAN", "program": "dft", "known_error": "On alloys and other crystals with few anions or none in our tests, it missed measured formation enthalpies by 0.05 eV per atom and volumes by 1.5% on average. Its competing phases and elements may have used any of our builds. Put on one zero, their energies agreed within 0.13 meV per atom in nine of ten, but about one magnetic run in fifty ended in another state."}, "notes": ["A learned potential took the relaxation's first steps, and DFT finished it. No distortion of lower symmetry was looked for, except any that an order of spins or orbitals brings, so the crystal may be unstable against one.", "The hull is built from a list of measured and predicted phases of these elements, in the same method. Most of those were relaxed by a learned potential and then loosely by DFT, which in a few left the potential's cell as it was.", "In our tests the cohesive energies of 22 transition metals missed by 0.4 eV per atom on average, and a compound carries its elements' errors in proportion.", "The states at the Fermi level are averaged over about 0.1 eV.", "A label such as Pd1 counts that element's sites, in the structure's order.", "The formation energy is relative to fcc Pd (ferromagnetic in r²SCAN, unlike the real metal; the moments lower that metal by about 10 meV per Pd atom) and fcc Ag.", "Our list of phases has no other structure of this formula, so none was compared."], "values": {"formation_energy_eV_per_atom": -0.058, "energy_above_hull_meV_per_atom": 10, "cohesive_energy_eV_per_atom": 3.61, "band_gap_eV": 0.0, "states_at_fermi_level_per_eV_per_atom": 0.46, "unenhanced_sommerfeld_coefficient_mJ_per_K2_per_mol_of_atoms": 1.09, "density_g_per_cm3": 11.21, "volume_Å3_per_atom": 15.86, "magnetic_order": "none", "dimensions_of_bonding": 3, "is_polar": false, "nearest_neighbours_Å": {"Pd–Ag": 2.8, "Pd–Pd": 2.81}, "neighbours": {"Pd1": "8 Pd at 2.81 Å and 4 Ag at 2.81 Å [cuboctahedron]", "Pd2": "6 Ag (4 at 2.80 and 2 at 2.84 Å) and 6 Pd (2 at 2.81, 2 at 2.82 and 2 at 2.83 Å) [cuboctahedron]", "Ag": "7 Pd (4 at 2.80, 1 at 2.81 and 2 at 2.84 Å) and 5 Ag (4 at 2.84 and 1 at 2.90 Å) [cuboctahedron]"}, "lowest_mixture_of_other_formulas": [{"formula": "PdAg", "space_group": "R-3m", "share_of_atoms": 0.889, "formation_energy_eV_per_atom": -0.076, "structure_is_from": "the Materials Project"}, {"formula": "Pd", "share_of_atoms": 0.111}], "energy_above_that_mixture_meV_per_atom": 10}, "structure": {"cell": {"a": 8.511, "c": 3.942}, "sites": [["Pd", "2a", 0, 0, 0], ["Pd", "8h", 0.3341, 0.3341, 0], ["Ag", "8i", 0.3297, 0, 0]], "relaxed_in": "r²SCAN", "before_relaxation": {"source": "a calculated one from the Alexandria database", "space_group": "I4/mmm", "cell": {"a": 8.586, "c": 4.002}, "sites": [["Pd", "2a", 0, 0, 0], ["Pd", "8h", 0.3343, 0.3343, 0], ["Ag", "8i", 0.3295, 0, 0]]}}, "notes_on_the_results": {"notes": ["The relaxed crystal is itself among the listed phases, one from Alexandria.", "No lower state came from starting with parallel or opposed spins."]}, "run_times": {"relaxation_and_ground_state": ["The learned potential PET-MAD, first guess at the structure, which DFT may not use (9 atoms): 15 s on 4 vCPUs (Intel Xeon).", "r²SCAN single point, 9 runs (9 atoms): from 5 s (320 k-points, light settings) to 25 s (320 k-points, spin-polarised, light settings) on 4 vCPUs (AMD EPYC), summing to 1.8 min.", "r²SCAN single point, 2 runs (18 atoms, 160 k-points, spin-polarised, light settings): 11 s each on 16 vCPUs (AMD EPYC).", "r²SCAN relaxation (9 atoms, 320 k-points, 5 steps): 10 s on 4 vCPUs (AMD EPYC).", "r²SCAN relaxation (9 atoms, 648 k-points, 4 steps): 12 s on 16 vCPUs (AMD EPYC).", "r²SCAN single point with band energies (9 atoms, 320 k-points, bands at 150 k-points): 7 s on 16 vCPUs (AMD EPYC).", "Together these used 20 vCPU-minutes."]}}